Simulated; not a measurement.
{"formula": "KUAu2Sb2", "space_group": "P-3m1", "property": "orbital make-up of the electronic states", "method": {"name": "r²SCAN+rVV10, with Löwdin's projections of the states", "program": "our DFT code", "known_error": "In our tests on 61 crystals, our DFT code and VASP agreed within 0.05 eV on a centre and 1 point on a share nine times in ten, but another choice of orbitals often changes a share by 10 to 60% of itself, and typically moves a centre by 0.1 eV, or by 0.3 for an early metal's d and 0.7 for a metal's p."}, "notes": ["Our DFT code projects the states on free atoms' orbitals, made orthogonal by Löwdin's method, and our own script averages over energy, so counts and shares are approximate.", "A shell's centre is the mean energy of the middle 80% of its filled states, over all its element's atoms, and its marks are the means around their 10% and 90% points. Its count includes its share of the bonds, so a formally empty shell has one too.", "Energies are from the Fermi level, and states are counted down to −12 eV, or −17 for K 3p, U 6d, Sb 5s and Sb 5p. A shell may have gaps between its marks, so its centre is a mean and needn't be a level. Weight in a distant band can pull a mark far out, and the centre too.", "In reality the 5f states of U are much changed by spin–orbit coupling and by correlation, which are left out, so their figures are only a rough guide.", "Densities of states are of both spins, and are converged to about 5%, except beside narrow peaks and in dips. Those at the Fermi level are averaged over about 0.1 eV, so beside a steep edge they take in its tail.", "The empty d shell of K isn't projected on, though those of Ca, Sr and Ba are. So the other atoms' figures take in part of that weight, and can read up to about a fifth higher than they would beside one of those three.", "The rest of the states lies in shells that aren't named, such as most elements' outer s, or in no orbital, as between the atoms. Most metals' empty p shells aren't projected on, so their neighbours' counts and shares take in part of that weight.", "The d shell of U is wide enough to take in part of the neighbours' states, so its weight in the filled states and at the Fermi level can be too high.", "These states are calculated without spin–orbit coupling, which would split Au 5d and Sb 5p.", "The remaining notes are on the crystal's structure and ground state.", "A partly filled 5f shell has several states in r²SCAN, and a calculation can end in one that is up to 0.1 eV per atom above the lowest, with another gap and another ranking of the magnetic orders. In our tests, r²SCAN's volumes for metals with moments on uranium ran from 4% too small to 7% too large.", "DFT can miss strong correlation in the 5f bands of uranium, so the real states at the Fermi level may be quite different.", "r²SCAN+rVV10 can give a metal moments that are too large, or that the real one lacks, and can choose the wrong order."], "caution": "The crystal's structure or ground state is in some doubt; see the notes after the results.", "structure": {"cell": {"a": 4.629, "c": 9.076}, "sites": [["K", "1a", 0, 0, 0], ["U", "1b", 0, 0, 0.5], ["Au", "2d", "1/3", "2/3", 0.3188], ["Sb", "2d", "1/3", "2/3", 0.7346]], "relaxed_in": "r²SCAN+rVV10", "starting_structure": "a calculated one from the Alexandria database"}, "values": {"filled_shells": {"K 3p": {"electrons_per_atom": 6.0, "centre_eV": -14.73, "lower_mark_eV": -14.8, "upper_mark_eV": -14.7}, "U 6d": {"electrons_per_atom": 2.5, "centre_eV": -3.33, "lower_mark_eV": null, "upper_mark_eV": -0.7}, "U 5f": {"electrons_per_atom": 3.1, "centre_eV": -0.54, "lower_mark_eV": -2.1, "upper_mark_eV": -0.3}, "Au 5d": {"electrons_per_atom": 9.6, "centre_eV": -5.04, "lower_mark_eV": -5.9, "upper_mark_eV": -3.7}, "Sb 5s": {"electrons_per_atom": 1.6, "centre_eV": -9.45, "lower_mark_eV": -10.4, "upper_mark_eV": -3.9}, "Sb 5p": {"electrons_per_atom": 3.9, "centre_eV": -2.66, "lower_mark_eV": -6.0, "upper_mark_eV": -0.9}}, "states_at_the_fermi_level_per_eV_per_atom": 0.19, "mean_states_per_eV_per_atom_in_ranges_from_the_fermi_level": {"−1.5 to 0 eV": 0.8, "−0.3 to 0 eV": 0.33, "0 to 0.3 eV": 0.19, "0 to 1.5 eV": 0.65}, "shares_at_the_fermi_level_percent": {"U 5f": 33, "U 6d": 28, "Sb 5p": 24, "Au 5d": 7, "Sb 5s": 1, "the rest": 8}, "states_at_the_fermi_level_per_eV_per_atom_of_its_element": {"U 6d": 0.32, "U 5f": 0.38, "Au 5d": 0.038, "Sb 5s": 0.006, "Sb 5p": 0.14}}, "ground_state": {"method": "r²SCAN+rVV10", "program": "our DFT code", "energy_above_hull_meV_per_atom": 0, "magnetic_order": "antiferromagnetic"}, "notes_on_the_results": {"notes": ["Part of U 6d lies far down, among the s bands, which pull its lower mark down to −8.2 eV, so that isn't given as a value.", "Within 1.5 eV of the Fermi level the density of states, per eV and atom and averaged over about 0.1 eV, is highest (2.39) at +1.40 eV. Within 1.5 eV of the Fermi level it is lowest (0.17) at +0.10 eV.", "The remaining notes are on the crystal's structure and ground state.", "The ground state's moments on uranium are the spins alone, without the orbital moments that spin–orbit coupling brings. The real moments on uranium, and their order, may be quite different, and in many such metals they vanish.", "In its magnetic order, a distortion strains the crystal by up to 0.2%, which is averaged out in the structure that is given.", "Spin–orbit coupling takes the ground state's density of states at the Fermi level from 0.19 to 0.25 per eV per atom."]}, "run_times": {"this_property": ["Our DFT code, r²SCAN+rVV10 single point with density of states (12 atoms, 160 k-points, 896-point k-mesh for the density of states, spin-polarised): 2.4 min on 16 vCPUs (Intel Xeon)."]}}